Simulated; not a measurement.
{"formula": "Hf2TiAlC", "space_group": "P4/mmm", "property": "optical response and colour of a metal", "method": {"name": "r²SCAN", "program": "dft", "known_error": "In our tests on 21 metals, its reflectance near 633 nm missed the measured one by 4 percentage points in the median, but by 19 to 28 in copper, TiN and AuAl₂, and in an earlier test by 38 in VN."}, "notes": ["The spectrum is that of independent particles, without local fields or spin–orbit coupling. The free electrons' damping isn't calculated, but taken as 0.1 eV. The transitions between bands are smeared by 0.1 eV, and their lifetimes, which would smooth peaks and dips, are left out.", "A reflectance is a flat surface's at normal incidence, and the colour is that of its mirror reflection in daylight. They and ε are means over polarisations. The film is free-standing and has that mean ε, and the sunlight is AM1.5G. The sphere is far smaller than the wavelength, and a value for a range is a mean over photon energy.", "These are the figures of the magnetic order that is given, and can change much with that order. The plasma energy and colour can be far off if the moments are false.", "The lowest plasmon is taken as the first energy at which ε₁ rises through zero with an ε₂ under 2, or under 5 if that zero is sharp. The strongest peak of energy loss can lie far higher. Over 8 eV ε₁ often grazes zero, so the plasmon can be many eV wide, and another zero could have counted. Its energy hasn't been tested against measurement."], "caution": "The crystal's structure or ground state is in some doubt; see the notes after the results.", "values": {"unscreened_plasma_energy_of_free_electrons_eV": 3.09, "least_unscreened_plasma_energy_over_polarisations_eV": 3.03, "polarisation_of_plasmon_and_onset": "none, as they are those of the mean ε", "lowest_plasmon_eV": 17.45, "interband_onset_eV": null, "reflectance_percent": {"450 nm": 52, "550 nm": 47, "633 nm": 44, "650 nm": 44}, "permittivity_at_633_nm": {"ε1": 14, "ε2": 15}, "interband_ε2": {"0.5 eV": 30, "0.75 eV": 26, "1 eV": 18, "1.25 eV": 15, "1.5 eV": 13, "2 eV": 15, "3 eV": 26, "5 eV": 8.2}, "colour_CIELAB": {"L*": 74, "a*": -1, "b*": -6, "C*": 6}, "sunlight_absorbed_by_an_opaque_piece_percent": 52, "daylight_through_a_10_nm_film_percent": 23, "width_of_hyperbolic_range_eV": 0.0, "absorption_of_a_small_sphere_in_water_um2_per_um3": {"400 to 700 nm": 8.1, "700 to 1350 nm": 5.7}, "mean_interband_ε2_from_800_to_2500_nm": 20}, "structure": {"cell": {"a": 4.466, "c": 4.154}, "sites": [["Hf", "2e", 0, 0.5, 0.5], ["Ti", "1a", 0, 0, 0], ["Al", "1c", 0.5, 0.5, 0], ["C", "1b", 0, 0, 0.5]], "relaxed_in": "r²SCAN", "starting_structure": "a calculated one from the Alexandria database"}, "ground_state": {"method": "r²SCAN", "program": "dft", "energy_above_hull_meV_per_atom": 87, "magnetic_order": "antiferromagnetic"}, "notes_on_the_results": {"notes": ["The free electrons' plasma energy is 3.09 eV (3.1 across c and 3.0 along c). The mean ε₁ first rises through zero at 0.56 eV, but with an ε₂ of 37 that is too damped to count as a plasmon. The lowest zero that is sharp, or has little loss, is the plasmon at 17.45 eV.", "Up to 8 eV, the mean ε₂ of the transitions between bands has local peaks of 33 at 0.6 eV and 26 at 3.0 eV. It is already over 1 at 0.3 eV, the lowest energy that is looked at, so no onset is given. A clear window, in which it stays under 1 just above the plasmon, is looked for only where the plasmon lies under 5 eV.", "The absorption of a small sphere of it in water has no strong, clear peak between 0.5 and 5 eV, but rises to 60 μm² per μm³ by 5 eV. The sphere's plasmon needs ε₁ near −3.5 and a small ε₂.", "From 5.21 eV to 5.69 eV, ε₁ is negative for one polarisation and positive for another, and that is the widest of several such stretches. But to count as hyperbolic it has to be larger in size than ε₂ in both, and no such range is 0.05 eV wide. Within that stretch it comes nearest at 5.36 eV, where ε is −1.1 + 7.5i across c and 0.61 + 7.5i along c.", "The remaining notes are on the crystal's structure and ground state.", "DFT often gives a metal weak moments that the real one lacks, so this one's may not be real."]}, "run_times": {"this_property": ["r²SCAN single point with independent-particle optics (10 atoms, 512 k-points, 152 bands, k·p interpolation between the k-points, spin-polarised): 1.9 min on 4 vCPUs (AMD EPYC)."]}}